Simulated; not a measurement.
{"formula": "ZrIrSn", "space_group": "P-62c", "property": "orbital make-up of the electronic states", "method": {"name": "r²SCAN, with Löwdin's projections of the states", "program": "our DFT code", "known_error": "In our tests on 61 crystals, our DFT code and VASP agreed within 0.05 eV on a centre and 1 point on a share nine times in ten, but another choice of orbitals often changes a share by 10 to 60% of itself, and typically moves a centre by 0.1 eV, or by 0.3 for an early metal's d and 0.7 for a metal's p."}, "notes": ["Our DFT code projects the states on free atoms' orbitals, made orthogonal by Löwdin's method, and our own script averages over energy, so counts and shares are approximate.", "A shell's centre is the mean energy of the middle 80% of its filled states, over all its element's atoms, and its marks are the means around their 10% and 90% points. Its count includes its share of the bonds, so a formally empty shell has one too.", "Energies are from the Fermi level, and states are counted down to −12 eV, or −17 for Zr 4d, Sn 5s and Sn 5p. A shell may have gaps between its marks, so its centre is a mean and needn't be a level. Weight in a distant band can pull a mark far out, and the centre too.", "Densities of states are of both spins, and are converged to about 5%, except beside narrow peaks and in dips. Those at the Fermi level are averaged over about 0.1 eV, so beside a steep edge they take in its tail.", "The rest of the states lies in shells that aren't named, such as most elements' outer s, or in no orbital, as between the atoms. Most metals' empty p shells aren't projected on, so their neighbours' counts and shares take in part of that weight.", "These states are calculated without spin–orbit coupling, which would split Ir 5d and Sn 5p."], "structure": {"cell": {"a": 7.343, "c": 7.405}, "sites": [["Zr", "6h", 0.0185, 0.4045, 0.25], ["Ir", "2b", 0, 0, 0.25], ["Ir", "4f", "1/3", "2/3", 0.5385], ["Sn", "6g", 0.7299, 0, 0]], "relaxed_in": "r²SCAN", "starting_structure": "a calculated one from the Materials Project"}, "values": {"filled_shells": {"Zr 4d": {"electrons_per_atom": 3.0, "centre_eV": -2.67, "lower_mark_eV": -6.0, "upper_mark_eV": -0.6}, "Ir 5d": {"electrons_per_atom": 8.1, "centre_eV": -3.09, "lower_mark_eV": -4.8, "upper_mark_eV": -1.5}, "Sn 5s": {"electrons_per_atom": 1.3, "centre_eV": -8.51, "lower_mark_eV": -10.2, "upper_mark_eV": -3.8}, "Sn 5p": {"electrons_per_atom": 2.9, "centre_eV": -3.7, "lower_mark_eV": -6.5, "upper_mark_eV": -0.9}}, "states_at_the_fermi_level_per_eV_per_atom": 0.42, "mean_states_per_eV_per_atom_in_ranges_from_the_fermi_level": {"−1.5 to 0 eV": 0.55, "−0.3 to 0 eV": 0.31, "0 to 0.3 eV": 0.35, "0 to 1.5 eV": 0.55}, "shares_at_the_fermi_level_percent": {"Zr 4d": 47, "Ir 5d": 25, "Sn 5p": 15, "Sn 5s": 1, "the rest": 12}, "states_at_the_fermi_level_per_eV_per_atom_of_its_element": {"Zr 4d": 0.59, "Ir 5d": 0.31, "Sn 5s": 0.016, "Sn 5p": 0.2}}, "ground_state": {"method": "r²SCAN", "program": "our DFT code", "energy_above_hull_meV_per_atom": 0, "magnetic_order": "none"}, "notes_on_the_results": {"notes": ["Within 1.5 eV of the Fermi level the density of states, per eV and atom and averaged over about 0.1 eV, is highest (1.05) at +1.45 eV. Within 1.5 eV of the Fermi level it is lowest (0.028) at +0.40 eV.", "The remaining notes are on the crystal's structure and ground state.", "Spin–orbit coupling takes the ground state's density of states at the Fermi level from 0.42 to 0.33 per eV per atom."]}, "run_times": {"this_property": ["Our DFT code, r²SCAN single point with density of states (18 atoms, 180 k-points, 1,089-point k-mesh for the density of states): 61 s on 16 vCPUs (AMD EPYC)."]}}